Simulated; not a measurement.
{"formula": "PaCuGeO", "space_group": "P4/nmm", "property": "electric field gradients and quadrupole couplings", "method": {"name": "r²SCAN", "program": "dft", "known_error": "In our tests on 74 crystals, 83 quadrupole couplings of various elements lay typically 10% from the measured ones, and within 25% four times in five, though small ones can be far off."}, "notes": ["The gradients are for atoms at rest. Vzz is the tensor's principal value of largest size. A coupling is the size of eQVzz/h, for the isotope's tabulated quadrupole moment Q (Stone, IAEA, INDC(NDS)-0833, 2021).", "Spin–orbit coupling is left out, which can move the gradients at and beside Pa. In our tests it moved some heavy elements' by next to nothing, and Bi's in Bi₂Se₃ by over half.", "The remaining notes are on the crystal's structure and ground state.", "Few compounds of Pa have been made, so a missing competing phase is likelier than usual.", "DFT can miss strong correlation in the 5f bands of protactinium, so the real states at the Fermi level may be quite different.", "r²SCAN puts Cu's and Ag's filled d levels too high, so such a compound's gap is typically 0.6 to 1.1 eV too narrow, and can close."], "caution": "Some of these results are doubtful; see the notes after them.", "structure": {"origin_choice": 2, "cell": {"a": 3.884, "c": 8.132}, "sites": [["Pa", "2c", 0.25, 0.25, 0.3364], ["Cu", "2a", 0.75, 0.25, 0], ["Ge", "2c", 0.25, 0.25, 0.8215], ["O", "2b", 0.75, 0.25, 0.5]], "relaxed_in": "r²SCAN", "starting_structure": "a calculated one from the Alexandria database"}, "values": {"sites": {"Pa": {"Vzz_1e21_V_per_m2": null}, "Cu": {"Vzz_1e21_V_per_m2": 0.28, "asymmetry": 0.0, "Vzz_axis": "along c", "isotope": "63Cu", "quadrupole_coupling_size_MHz": 1.48, "highest_NQR_line_MHz": 0.742}, "Ge": {"Vzz_1e21_V_per_m2": 3.03, "asymmetry": 0.0, "isotope": "73Ge", "quadrupole_coupling_size_MHz": 14.4, "highest_NQR_line_MHz": 2.39}, "O": {"Vzz_1e21_V_per_m2": 0.22, "asymmetry": 0.0, "isotope": "17O", "quadrupole_coupling_size_MHz": 0.138, "highest_NQR_line_MHz": 0.041}}}, "ground_state": {"method": "r²SCAN", "program": "dft", "energy_above_hull_meV_per_atom": 0, "magnetic_order": "none"}, "notes_on_the_results": {"notes": ["In 10²¹ V/m², Vzz comes out as +13.9 (asymmetry 0.00) at Pa. That isn't given as a value, since the f shell may be partly filled, and this calculation can't be relied on for which of its orbitals are filled.", "By Löwdin's projections, Cu's d orbitals hold 9.69 electrons, and dxy + dx²−y² − (dxz + dyz)/2 − dz² is +0.03, with z along the axis of Vzz. These counts move charge from anions to cations, so they compare only between sites with like neighbours, and to about 0.03 electron. A positive imbalance makes Vzz more positive, but uneven p orbitals, which aren't counted, often outweigh it.", "At Ge and O, a coarser mesh of k-points may change the gradient by up to a quarter, or by 0.04 × 10²¹ V/m² where it is small."]}, "run_times": {"this_property": ["r²SCAN single point with electric field gradients (8 atoms, 3,150 k-points): 17 s on 16 vCPUs (AMD EPYC).", "r²SCAN single point with electric field gradients (8 atoms, 1,536 k-points): 71 s on 4 vCPUs (Intel Xeon).", "r²SCAN single point (8 atoms, 726 k-points): 42 s on 4 vCPUs (Intel Xeon).", "Together these used 12 vCPU-minutes."]}}